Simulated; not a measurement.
{"formula": "Gd2CoSi2", "space_group": "C2/m", "property": "orbital make-up of the electronic states", "method": {"name": "r²SCAN, with Löwdin's projections of the states", "program": "our DFT code", "known_error": "In our tests on 61 crystals, our DFT code and VASP agreed within 0.05 eV on a centre and 1 point on a share nine times in ten, but another choice of orbitals often changes a share by 10 to 60% of itself, and typically moves a centre by 0.1 eV, or by 0.3 for an early metal's d and 0.7 for a metal's p."}, "notes": ["Our DFT code projects the states on free atoms' orbitals, made orthogonal by Löwdin's method, and our own script averages over energy, so counts and shares are approximate.", "A shell's centre is the mean energy of the middle 80% of its filled states, over all its element's atoms, and its marks are the means around their 10% and 90% points. Its count includes its share of the bonds, so a formally empty shell has one too.", "r²SCAN puts Gd's filled 4f states about 3 eV too high, and its empty ones too low.", "Energies are from the Fermi level, and states are counted down to −12 eV, or −17 for Gd 5d and Si 3p. A shell may have gaps between its marks, so its centre is a mean and needn't be a level. Weight in a distant band can pull a mark far out, and the centre too.", "Densities of states are of both spins, and are converged to about 5%, except beside narrow peaks and in dips. Those at the Fermi level are averaged over about 0.1 eV, so beside a steep edge they take in its tail.", "The rest of the states lies in shells that aren't named, such as most elements' outer s, or in no orbital, as between the atoms. Most metals' empty p shells aren't projected on, so their neighbours' counts and shares take in part of that weight.", "The d shell of Gd is wide enough to take in part of the neighbours' states, so its weight in the filled states and at the Fermi level can be too high.", "These states are calculated without spin–orbit coupling, which would split Gd 4f.", "The remaining notes are on the crystal's structure and ground state.", "r²SCAN puts the magnetic metals Cr, Fe and Co too low in energy beside many of their compounds, so one that has been made can seem unstable, most of all where that element is among its competing phases.", "r²SCAN can give a metal moments that are too large, or that the real one lacks, and can choose the wrong order."], "structure": {"cell": {"a": 10.513, "b": 4.173, "c": 10.127, "beta": 119.47}, "sites": [["Gd", "4i", 0.0001, 0, 0.1737], ["Gd", "4i", 0.1891, 0, 0.6005], ["Co", "4i", 0.2728, 0, 0.1237], ["Si", "4i", 0.3458, 0, 0.9356], ["Si", "4i", 0.5017, 0, 0.6267]], "relaxed_in": "r²SCAN", "starting_structure": "a measured one from the Crystallography Open Database"}, "values": {"filled_shells": {"Gd 5d": {"electrons_per_atom": 2.3, "centre_eV": -2.21, "lower_mark_eV": -6.9, "upper_mark_eV": -0.3}, "Gd 4f": {"electrons_per_atom": 7.0, "centre_eV": -4.84, "lower_mark_eV": -5.0, "upper_mark_eV": -4.7}, "Co 3d": {"electrons_per_atom": 7.9, "centre_eV": -1.93, "lower_mark_eV": -3.4, "upper_mark_eV": -0.6}, "Si 3p": {"electrons_per_atom": 3.0, "centre_eV": -2.6, "lower_mark_eV": -5.0, "upper_mark_eV": -0.7}}, "states_at_the_fermi_level_per_eV_per_atom": 0.58, "mean_states_per_eV_per_atom_in_ranges_from_the_fermi_level": {"−1.5 to 0 eV": 0.9, "−0.3 to 0 eV": 0.73, "0 to 0.3 eV": 0.38, "0 to 1.5 eV": 0.51}, "shares_at_the_fermi_level_percent": {"Gd 5d": 38, "Co 3d": 36, "Si 3p": 19, "Gd 4f": 2, "the rest": 6}, "states_at_the_fermi_level_per_eV_per_atom_of_its_element": {"Gd 5d": 0.55, "Gd 4f": 0.023, "Co 3d": 1.05, "Si 3p": 0.27}}, "ground_state": {"method": "r²SCAN", "program": "our DFT code", "energy_above_hull_meV_per_atom": 33, "magnetic_order": "ferrimagnetic"}, "notes_on_the_results": {"notes": ["Within 1.5 eV of the Fermi level the density of states, per eV and atom and averaged over about 0.1 eV, is highest (1.25) at −0.95 eV. Within 1.5 eV of the Fermi level it is lowest (0.23) at +0.35 eV."]}, "run_times": {"this_property": ["Our DFT code, r²SCAN single point with density of states (10 atoms, 9×9×9 k-mesh, 17×17×17 k-mesh for the density of states, spin-polarised): 4.7 min on 16 vCPUs (AMD EPYC)."]}}